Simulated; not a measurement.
{"material": "amorphous Y₀.₆Al₀.₄O₁.₅ on SiGe", "family": "amorphous insulators on silicon, germanium and other cubic channels", "design": {"channel": "SiGe", "host": "Y", "guest": "Al", "share": 0.4, "nitrogen": 0}, "what": "one cell of amorphous Y₀.₆Al₀.₄O₁.₅", "formula": "Al17Y25O63", "method": "Quenched from the melt with the learned potential PET-MAD, which also gave the vibrations, and relaxed with its cell in r²SCAN (our DFT code). The gap with vibrations is from one snapshot, so its difference from the gap at rest is noisy. A gap is at Γ. It passes over one filled level for every 20 anions, and up to as many empty ones that are spread over fewer than ten atoms. The optical permittivity is from r²SCAN in VASP.", "check_against_measurements": {"summary": "This method failed its check, against internal photoemission from one group on 12 channels and photoemission from seven groups on silicon. Between channels, a change in the insulator's conduction edge over the channel's valence edge was 0.68 eV off (root mean square), where 0.5 was allowed and predicting no change gives 0.70. A change of insulator was 0.69 eV off for electrons, against 0.64, and 0.87 for holes, against 0.92. Without silica, both were about twice as far off as predicting no change. Against internal photoemission, the conduction edges of insulators other than silica lay 0.5 eV too low on silicon, on average, and 0.5 eV too high on germanium. Barriers for holes were 0.7 eV too high on average, and Al₂O₃'s and HfO₂'s on silicon 0.9 to 2.3 eV too high. Nine of the alloy channels weren't compared, SiGe among them. The channel's gap, which the barrier for electrons subtracts, is unchecked, as are the density, the permittivity and the bonds.", "properties": {}}, "caveats": ["By our own rule, a cell is partly crystallised if its cations' strongest Bragg peak is over half a perfect crystal's. Glassy ones have 0.15 to 0.4 of it, and some lie between.", "The hybrid's gaps of these glasses can miss those of real films by about 2 eV either way. Silica's is 9.9 eV against a measured 8.9 (Afanas'ev and Stesmans, 2000)."], "quench_ps": 13.8, "partly_crystallised": false, "density_g_cm3": 4.363, "optical_permittivity_zz": 3.418, "gap_ev": {"r2scan": 4.42, "hse06": 5.411, "dielectric_dependent_pbe0": 6.541, "dielectric_dependent_pbe0_with_vibrations": 6.317}, "cations": {"Al": {"anions_around": 4.294, "median_bond_angstrom": 1.785}, "Y": {"anions_around": 6.64, "median_bond_angstrom": 2.325}}, "largest_force_left_ev_angstrom": 0.025, "structure_from_learned_potential": {"lattice_angstrom": [[11.232, 0.0, 0.0], [0.0, 11.232, 0.0], [0.0, 0.0, 11.232]], "sites_fractional": [["Al", 0.238, 0.345, 0.0638], ["O", 0.5369, 0.6683, 0.3804], ["O", 0.0002, 0.7673, 0.4002], ["Al", 0.3686, 0.9613, 0.5613], ["Y", 0.6804, 0.009, 0.1469], ["O", 0.5847, 0.6435, 0.7202], ["O", 0.1661, 0.1028, 0.3568], ["Y", 0.6655, 0.6364, 0.2238], ["O", 0.9083, 0.3475, 0.1515], ["O", 0.5905, 0.3674, 0.9414], ["O", 0.3853, 0.1054, 0.514], ["O", 0.3136, 0.9016, 0.6928], ["O", 0.8989, 0.0772, 0.408], ["O", 0.2716, 0.6242, 0.3461], ["Y", 0.4817, 0.4277, 0.0877], ["Al", 0.3115, 0.6037, 0.1978], ["Y", 0.4846, 0.2085, 0.877], ["O", 0.4836, 0.2902, 0.3603], ["Al", 0.9282, 0.6251, 0.41], ["Y", 0.0227, 0.7452, 0.1797], ["O", 0.1482, 0.2844, 0.9477], ["Al", 0.63, 0.3013, 0.3024], ["Y", 0.1493, 0.9142, 0.789], ["Y", 0.9544, 0.418, 0.5796], ["O", 0.0845, 0.2842, 0.6606], ["O", 0.1634, 0.2959, 0.1965], ["O", 0.8648, 0.2137, 0.8532], ["Y", 0.3321, 0.2029, 0.2799], ["O", 0.3747, 0.2596, 0.069], ["O", 0.2764, 0.6027, 0.6214], ["O", 0.6303, 0.6498, 0.9924], ["O", 0.6603, 0.9579, 0.3331], ["Al", 0.7819, 0.1464, 0.4885], ["Al", 0.7731, 0.2606, 0.7338], ["O", 0.7841, 0.6769, 0.3618], ["Y", 0.6888, 0.5176, 0.8354], ["O", 0.0085, 0.3083, 0.4152], ["O", 0.577, 0.8223, 0.1635], ["O", 0.6173, 0.4481, 0.2376], ["Y", 0.9942, 0.1878, 0.2317], ["Al", 0.2309, 0.9662, 0.3239], ["O", 0.5545, 0.4549, 0.5393], ["Al", 0.6944, 0.9697, 0.8672], ["Y", 0.885, 0.7671, 0.6845], ["Y", 0.6543, 0.626, 0.5359], ["Y", 0.7616, 0.2695, 0.0335], ["O", 0.8366, 0.9719, 0.7962], ["Al", 0.921, 0.5011, 0.1046], ["O", 0.2725, 0.0359, 0.9204], ["O", 0.3623, 0.9995, 0.239], ["Y", 0.4283, 0.487, 0.4037], ["Y", 0.1775, 0.72, 0.483], ["Al", 0.5128, 0.7402, 0.0485], ["Y", 0.4954, 0.8623, 0.3443], ["O", 0.327, 0.4469, 0.2222], ["O", 0.8549, 0.6012, 0.563], ["O", 0.0584, 0.5502, 0.4788], ["O", 0.6595, 0.0756, 0.5542], ["O", 0.5956, 0.9148, 0.7605], ["O", 0.8477, 0.1118, 0.1122], ["O", 0.0808, 0.7548, 0.6722], ["O", 0.0311, 0.0043, 0.6508], ["O", 0.8436, 0.6499, 0.1011], ["O", 0.6245, 0.2326, 0.7352], ["O", 0.984, 0.5602, 0.2574], ["O", 0.7473, 0.8766, 0.9867], ["O", 0.502, 0.8733, 0.5482], ["O", 0.0805, 0.8449, 0.9822], ["Y", 0.9398, 0.9747, 0.0122], ["O", 0.7501, 0.835, 0.5639], ["O", 0.419, 0.8141, 0.9558], ["Y", 0.4455, 0.7723, 0.7645], ["Y", 0.2569, 0.899, 0.0643], ["O", 0.8168, 0.4096, 0.724], ["O", 0.216, 0.6828, 0.1059], ["Y", 0.2504, 0.3888, 0.6547], ["O", 0.2952, 0.4768, 0.9938], ["O", 0.0447, 0.0704, 0.8648], ["O", 0.7184, 0.2726, 0.427], ["O", 0.6334, 0.0866, 0.9527], ["O", 0.2315, 0.6836, 0.8541], ["O", 0.8206, 0.679, 0.8387], ["O", 0.0536, 0.526, 0.0114], ["Al", 0.1635, 0.6329, 0.7258], ["Y", 0.5206, 0.2433, 0.5641], ["O", 0.864, 0.1846, 0.6249], ["O", 0.2881, 0.8855, 0.446], ["Y", 0.9933, 0.3862, 0.8705], ["O", 0.6356, 0.2095, 0.1769], ["Al", 0.1929, 0.5953, 0.9775], ["O", 0.8867, 0.8859, 0.1894], ["Al", 0.154, 0.1297, 0.9596], ["Al", 0.7738, 0.7212, 0.9796], ["Y", 0.0647, 0.1473, 0.5191], ["Al", 0.6353, 0.9332, 0.6071], ["O", 0.8309, 0.4504, 0.9686], ["O", 0.1612, 0.8653, 0.236], ["O", 0.1009, 0.0744, 0.0963], ["O", 0.4543, 0.6259, 0.1402], ["Al", 0.9348, 0.0891, 0.7516], ["O", 0.3904, 0.2804, 0.7235], ["O", 0.0834, 0.5013, 0.7416], ["Y", 0.8378, 0.8874, 0.3777], ["Y", 0.1353, 0.4379, 0.3355], ["O", 0.275, 0.3709, 0.4643]]}, "structure_after_r2scan": {"lattice_angstrom": [[10.915, 0.062, 0.274], [0.062, 11.254, 0.378], [0.274, 0.378, 11.45]], "sites_fractional": [["Al", 0.2318, 0.35, 0.0573], ["O", 0.5172, 0.6627, 0.3878], ["O", 0.9903, 0.7564, 0.3941], ["Al", 0.3582, 0.9491, 0.568], ["Y", 0.6888, 0.983, 0.1386], ["O", 0.5813, 0.6418, 0.719], ["O", 0.1797, 0.1079, 0.3425], ["Y", 0.6623, 0.6379, 0.2293], ["O", 0.8981, 0.3462, 0.1594], ["O", 0.5905, 0.3661, 0.9387], ["O", 0.3504, 0.1015, 0.5455], ["O", 0.3085, 0.8882, 0.7047], ["O", 0.894, 0.0744, 0.3996], ["O", 0.2567, 0.6041, 0.3256], ["Y", 0.4986, 0.4173, 0.0995], ["Al", 0.3057, 0.5807, 0.1775], ["Y", 0.4758, 0.1987, 0.8904], ["O", 0.4813, 0.2718, 0.3813], ["Al", 0.9153, 0.6143, 0.4015], ["Y", 0.0171, 0.7503, 0.178], ["O", 0.1605, 0.3015, 0.934], ["Al", 0.6291, 0.3041, 0.315], ["Y", 0.1261, 0.9059, 0.7754], ["Y", 0.9404, 0.3959, 0.5745], ["O", 0.0707, 0.2774, 0.6838], ["O", 0.1553, 0.3034, 0.1897], ["O", 0.8717, 0.2251, 0.8635], ["Y", 0.3522, 0.2037, 0.2563], ["O", 0.373, 0.2665, 0.064], ["O", 0.2723, 0.5963, 0.603], ["O", 0.6283, 0.6608, 0.9788], ["O", 0.6539, 0.9514, 0.3258], ["Al", 0.7954, 0.154, 0.4927], ["Al", 0.7664, 0.2572, 0.7493], ["O", 0.7697, 0.6795, 0.3645], ["Y", 0.6839, 0.52, 0.8425], ["O", 0.0175, 0.2928, 0.4244], ["O", 0.5716, 0.8143, 0.1632], ["O", 0.6073, 0.4557, 0.2635], ["Y", 0.9917, 0.183, 0.2402], ["Al", 0.2347, 0.9661, 0.3198], ["O", 0.5367, 0.4391, 0.5469], ["Al", 0.7114, 0.9816, 0.86], ["Y", 0.8839, 0.7194, 0.6579], ["Y", 0.6311, 0.6079, 0.537], ["Y", 0.7599, 0.2696, 0.0398], ["O", 0.8635, 0.0072, 0.802], ["Al", 0.9155, 0.4999, 0.1066], ["O", 0.3151, 0.0673, 0.9343], ["O", 0.3739, 0.9972, 0.2358], ["Y", 0.4193, 0.4767, 0.403], ["Y", 0.1734, 0.7065, 0.4604], ["Al", 0.5095, 0.7382, 0.0517], ["Y", 0.4907, 0.8562, 0.3481], ["O", 0.3402, 0.4234, 0.2374], ["O", 0.8343, 0.5749, 0.5499], ["O", 0.0474, 0.5398, 0.4721], ["O", 0.6611, 0.0792, 0.5483], ["O", 0.6124, 0.9193, 0.7623], ["O", 0.8449, 0.1132, 0.1202], ["O", 0.0798, 0.7575, 0.6556], ["O", 0.0629, 0.0348, 0.6394], ["O", 0.8407, 0.6515, 0.0975], ["O", 0.6193, 0.2115, 0.7434], ["O", 0.9725, 0.5554, 0.2557], ["O", 0.7617, 0.8764, 0.9756], ["O", 0.5045, 0.8774, 0.5548], ["O", 0.0832, 0.8558, 0.9785], ["Y", 0.9468, 0.0002, 0.9984], ["O", 0.7614, 0.8377, 0.5653], ["O", 0.4121, 0.8156, 0.9627], ["Y", 0.4577, 0.7824, 0.7791], ["Y", 0.2575, 0.9134, 0.062], ["O", 0.8062, 0.4096, 0.7333], ["O", 0.2093, 0.6878, 0.1027], ["Y", 0.2442, 0.3937, 0.6696], ["O", 0.2941, 0.4951, 0.0288], ["O", 0.0764, 0.0834, 0.8528], ["O", 0.7358, 0.2818, 0.4213], ["O", 0.6395, 0.0812, 0.9601], ["O", 0.2313, 0.6737, 0.8417], ["O", 0.8319, 0.6743, 0.8335], ["O", 0.0507, 0.5255, 0.0078], ["Al", 0.167, 0.6367, 0.7139], ["Y", 0.5092, 0.2337, 0.5802], ["O", 0.8573, 0.2004, 0.6288], ["O", 0.2876, 0.8833, 0.4476], ["Y", 0.9856, 0.3968, 0.8692], ["O", 0.6064, 0.2458, 0.1764], ["Al", 0.1868, 0.6074, 0.9787], ["O", 0.8765, 0.8874, 0.184], ["Al", 0.176, 0.1444, 0.9466], ["Al", 0.7807, 0.7215, 0.9691], ["Y", 0.152, 0.1694, 0.522], ["Al", 0.6422, 0.935, 0.6066], ["O", 0.8229, 0.4558, 0.9777], ["O", 0.1616, 0.8677, 0.2404], ["O", 0.1097, 0.0822, 0.0822], ["O", 0.4588, 0.6152, 0.1418], ["Al", 0.9716, 0.1278, 0.7374], ["O", 0.3807, 0.2767, 0.7343], ["O", 0.0738, 0.5109, 0.7328], ["Y", 0.8357, 0.8933, 0.378], ["Y", 0.1297, 0.4299, 0.3343], ["O", 0.2576, 0.3566, 0.4866]]}, "run_times": ["r²SCAN and HSE06 on the channel's crystal in our DFT code (8 atoms): 40 s on 16 vCPUs (AMD EPYC).", "melt, quench and vibrations of the glass with PET-MAD, 6 runs (105 atoms): 1,989 to 2,184 s each on 4 vCPUs (AMD EPYC).", "r²SCAN relaxation of the glass in our DFT code, 6 runs (105 atoms): 94 to 702 s each on 16 vCPUs (AMD EPYC, Intel Xeon).", "levels of the glass in our DFT code, once with HSE06 and twice with dielectric-dependent PBE0, 6 runs (105 atoms): 182 to 399 s each on 16 vCPUs (AMD EPYC, Intel Xeon).", "melt and quench of the insulator on the channel with PET-MAD, 10 runs (229 atoms): 606 to 3,458 s each on 16 vCPUs (AMD EPYC, Intel Xeon).", "r²SCAN relaxation of the stack in our DFT code, 10 runs (229 atoms): 136 to 400 s each on 16 vCPUs (AMD EPYC, Intel Xeon)."]}